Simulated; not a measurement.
{"formula": "LaPdIn", "space_group": "P-62m", "property": "orbital make-up of the electronic states", "method": {"name": "r²SCAN, with Löwdin's projections of the states", "program": "our DFT code", "known_error": "In our tests on 61 crystals, our DFT code and VASP agreed within 0.05 eV on a centre and 1 point on a share nine times in ten, but another choice of orbitals often changes a share by 10 to 60% of itself, and typically moves a centre by 0.1 eV, or by 0.3 for an early metal's d and 0.7 for a metal's p."}, "notes": ["Our DFT code projects the states on free atoms' orbitals, made orthogonal by Löwdin's method, and our own script averages over energy, so counts and shares are approximate.", "A shell's centre is the mean energy of the middle 80% of its filled states, over all its element's atoms, and its marks are the means around their 10% and 90% points. Its count includes its share of the bonds, so a formally empty shell has one too.", "Energies are from the Fermi level, and states are counted down to −12 eV, or −17 for La 5d, In 5s and In 5p. A shell may have gaps between its marks, so its centre is a mean and needn't be a level. Weight in a distant band can pull a mark far out, and the centre too.", "Densities of states are of both spins, and are converged to about 5%, except beside narrow peaks and in dips. Those at the Fermi level are averaged over about 0.1 eV, so beside a steep edge they take in its tail.", "The rest of the states lies in shells that aren't named, such as most elements' outer s, or in no orbital, as between the atoms. Most metals' empty p shells aren't projected on, so their neighbours' counts and shares take in part of that weight.", "The d shell of La is wide enough to take in part of the neighbours' states, so its weight in the filled states and at the Fermi level can be too high.", "The f shell of La is empty in the free atom, so its count is mixed in from other states, and its weight in the filled states and at the Fermi level depends much on the projection.", "These states are calculated without spin–orbit coupling, which would split In 5p."], "structure": {"cell": {"a": 7.791, "c": 4.146}, "sites": [["La", "3f", 0.4146, 0, 0], ["Pd", "1a", 0, 0, 0], ["Pd", "2d", "1/3", "2/3", 0.5], ["In", "3g", 0.7551, 0, 0.5]], "relaxed_in": "r²SCAN", "starting_structure": "a calculated one from the Open Quantum Materials Database"}, "values": {"filled_shells": {"La 5d": {"electrons_per_atom": 2.1, "centre_eV": -2.16, "lower_mark_eV": -5.1, "upper_mark_eV": -0.2}, "La 4f": {"electrons_per_atom": 0.2, "centre_eV": -1.66, "lower_mark_eV": -3.7, "upper_mark_eV": -0.1}, "Pd 4d": {"electrons_per_atom": 9.2, "centre_eV": -3.21, "lower_mark_eV": -3.9, "upper_mark_eV": -2.4}, "In 5s": {"electrons_per_atom": 1.2, "centre_eV": -5.49, "lower_mark_eV": -7.3, "upper_mark_eV": -1.8}, "In 5p": {"electrons_per_atom": 2.0, "centre_eV": -2.05, "lower_mark_eV": -4.8, "upper_mark_eV": -0.3}}, "states_at_the_fermi_level_per_eV_per_atom": 0.91, "mean_states_per_eV_per_atom_in_ranges_from_the_fermi_level": {"−1.5 to 0 eV": 0.53, "−0.3 to 0 eV": 0.75, "0 to 0.3 eV": 0.61, "0 to 1.5 eV": 0.6}, "shares_at_the_fermi_level_percent": {"La 5d": 40, "In 5p": 37, "Pd 4d": 8, "La 4f": 6, "In 5s": 2, "the rest": 7}, "states_at_the_fermi_level_per_eV_per_atom_of_its_element": {"La 5d": 1.09, "La 4f": 0.16, "Pd 4d": 0.23, "In 5s": 0.048, "In 5p": 1.02}}, "ground_state": {"method": "r²SCAN", "program": "our DFT code", "energy_above_hull_meV_per_atom": 0, "magnetic_order": "none"}, "notes_on_the_results": {"notes": ["Within 1.5 eV of the Fermi level the density of states, per eV and atom and averaged over about 0.1 eV, is highest (0.91) at the Fermi level. It stays above half of that from −1.03 to +0.28 eV. Within 1.5 eV of the Fermi level it is lowest (0.20) at −1.30 eV."]}, "run_times": {"this_property": ["Our DFT code, r²SCAN single point with density of states (9 atoms, 324 k-points, 1,600-point k-mesh for the density of states): 39 s on 16 vCPUs (Intel Xeon)."]}}